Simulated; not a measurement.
{"material": "amorphous SiO₂/largely crystalline HfO₂ with an oxide layer of 50% Ag and 50% Sr, at 10.9×10¹⁴ cations/cm²", "family": "thinner and thicker dipole layers between amorphous silica and largely crystalline hafnia", "design": {"dopant": "Ag", "codopant": "Sr", "share": 50, "cations": 12}, "added_cations_1e14_per_cm2": {"Ag": 5.44, "Sr": 5.44}, "method": "Learned potentials made this structure. NEP89 quenched the two films, and PET-MAD relaxed them, and then, with every mass set to 25 u, melted the middle of the stack at 5000 K, held it at 3200 K for 4.5 ps, cooled it to 1400 K in 9 ps and then to 100 K, and relaxed it. r²SCAN at 500 eV (PAW, Γ point, dipole correction) then relaxed it for up to 12 steps, towards 0.12 eV/Å. Atoms tagged 0 stayed where the potentials put them, and those tagged 2 moved as one body. The undoped stacks' and crystalline oxides' values were calculated beforehand in the DFT code, with the same PAW files. A threshold shift is the vacuum step of a blank, which is the same stack with a layer of HfO₂, less this stack's. The blank's layer has as many cations as this one. What HSE06 adds to the blank is taken from a blank with eight. No cell was tested for whether bonds still join the silica to the hafnia.", "check_against_measurements": "At this dose the method failed its check. With La, Al and Y, mean shifts from the blank were 0.37 V off, where predicting no shift gives 0.29, though the three came out in the measured order. From the stack with no layer, which wasn't the check's zero, they were 0.20 V off. The measured values were interpolated or scaled from other doses, and the other elements and quantities are unchecked at this one. No measured shift was compared for Ag. Measured with Sr alone, in other stacks: the most negative of five caps of unknown dose (Kirsch et al., Applied Physics Letters, 2008), whose shifts were 0.25 to 0.6 V in size (Sivasubramani et al., VLSI Symposium 2007).", "limits": "There is no silicon channel, gate metal or fixed charge, and the layer was put at the interface by hand. The potentials have no explicit long-range electrostatics. PET-MAD's energies favour large dipoles more than r²SCAN's do, so it probably exaggerates differences between layers. The slab's free faces can set its gap. The melt's height is fixed by an assumed volume for each oxide, which the added thickness mostly repeats.", "note": "This is one small glass. Its step scatters from glass to glass by 0.6 to 1.2 V, depending on the layer, so only the mean of many is a prediction. A state's shares are as the DFT code divides it among the atoms, and another division would give other shares.", "zero_of_the_shifts": "The blank only adds HfO₂ to HfO₂, which should shift nothing, yet its vacuum step lies 0.41 ± 0.05 V from that of the stack with no layer, for an unknown cause. So the zero of these shifts is unsure by about that much, and those from the blank were mostly more negative than the measured ones.", "threshold_shift_of_all_cells_V": {"mean": -1.502, "standard_error": 0.084, "cells": 121, "mean_from_the_stack_with_no_layer": -1.075}, "r2SCAN": {"vacuum_step_hafnia_less_silica_eV": -0.005, "slab_gap_eV": 2.298, "highest_filled_state_shares": {"O": 0.53, "Si": 0.01, "Hf": 0.01, "Ag": 0.44, "Sr": 0.01}, "lowest_empty_state_shares": {"O": 0.42, "Si": 0.02, "Hf": 0.03, "Ag": 0.48, "Sr": 0.04}, "threshold_shift_V": -1.231, "largest_force_left_eV_per_angstrom": 0.165, "dopants": {"Ag": {"effective_coordination_number": 2.43, "oxygen_bond_angstrom": 2.181, "share_of_its_oxygens_on_Si": 0.3, "share_of_its_oxygens_on_Hf": 0.6}, "Sr": {"effective_coordination_number": 4.64, "oxygen_bond_angstrom": 2.487, "share_of_its_oxygens_on_Si": 0.23, "share_of_its_oxygens_on_Hf": 0.73}}, "Si_O_Si_bridges": 46, "oxygens_on_one_Si": 4, "O_O_bonds": 0}, "structure_from_the_learned_potentials": {"cell_angstrom": [10.5, 10.5, 30.0], "elements": "O Si O O Si Si O O O O O Si O Si O Si O O Si O O O O Si Si O Si O Si O Si O O O Si Si O O Si O O O Si O Si O Si Si Si O O O Si Si O O O Si O O O O O O O Si O O O O O O O O O Hf Hf O O O O O O O O Hf O O O O O O O Hf O O O O O O Hf Hf O O O O Hf O Hf Hf O O O Hf Hf O O O O Hf O O O Hf O Hf O O O Hf Hf Hf O Hf O Hf O Hf Hf Hf Hf O O Hf O Ag Sr O Sr O O Sr Ag Sr Ag O O Ag Sr O O Ag O Sr Ag", "tags": "100000110010011000101101101111001010101110010001001100001110001000001010212211122222122112221212211112211111122111121221112122222222221111221111111111111111111111111", "positions_angstrom": [[8.408, 9.485, 9.677], [5.124, 1.172, 6.274], [5.323, 3.706, 8.612], [8.865, 1.651, 5.977], [7.66, 2.62, 6.496], [10.136, 1.412, 6.948], [7.664, 1.786, 12.439], [3.512, 0.563, 10.433], [8.237, 4.099, 6.244], [4.528, 6.225, 8.618], [0.094, 8.538, 12.298], [8.641, 9.618, 8.104], [7.549, 8.554, 5.253], [2.402, 1.482, 11.201], [2.918, 2.744, 12.06], [0.167, 6.698, 8.638], [8.772, 8.165, 7.402], [3.753, 8.69, 9.08], [2.84, 9.953, 9.431], [9.89, 0.076, 7.826], [10.235, 4.147, 10.226], [5.22, 1.201, 12.904], [0.75, 8.021, 7.842], [9.66, 7.415, 11.566], [1.551, 9.283, 11.957], [2.434, 0.303, 8.138], [7.283, 8.85, 10.622], [8.089, 7.833, 11.606], [3.042, 4.347, 11.588], [3.222, 4.35, 9.965], [5.025, 7.752, 8.663], [9.002, 6.321, 5.434], [6.12, 1.802, 10.337], [10.246, 2.674, 7.976], [9.275, 1.858, 12.344], [6.013, 2.256, 8.809], [9.919, 0.966, 13.489], [3.163, 4.462, 7.215], [10.438, 2.614, 9.657], [4.091, 5.205, 12.348], [6.546, 9.964, 11.494], [3.552, 1.296, 5.894], [1.809, 5.321, 6.913], [1.685, 0.429, 12.262], [9.44, 5.14, 6.462], [1.423, 5.681, 8.466], [2.34, 0.419, 6.528], [10.464, 4.58, 11.781], [8.935, 7.883, 5.794], [7.305, 10.165, 7.38], [1.646, 9.284, 10.322], [9.908, 3.369, 12.705], [4.047, 4.688, 8.607], [1.264, 8.144, 6.293], [5.156, 1.198, 7.912], [0.493, 4.634, 6.192], [6.15, 7.95, 9.852], [6.332, 1.095, 11.794], [9.535, 1.699, 10.692], [9.471, 5.82, 7.94], [0.996, 1.225, 6.123], [10.416, 8.448, 5.39], [9.745, 5.963, 12.301], [2.024, 6.709, 6.046], [6.22, 2.295, 5.784], [6.49, 9.203, 6.332], [7.465, 2.416, 8.1], [5.609, 8.139, 7.187], [10.212, 7.165, 10.085], [2.268, 9.375, 6.006], [1.428, 2.075, 10.033], [5.518, 10.246, 5.597], [4.366, 5.102, 24.697], [3.018, 8.021, 19.792], [6.851, 10.351, 22.93], [8.326, 3.351, 24.316], [9.86, 6.84, 20.615], [5.379, 10.271, 18.854], [6.33, 1.336, 17.059], [1.601, 3.348, 22.931], [4.368, 8.6, 24.694], [6.848, 3.352, 22.934], [9.573, 3.36, 22.729], [4.369, 1.601, 24.694], [2.772, 0.468, 18.025], [5.736, 5.102, 23.224], [4.326, 10.353, 22.737], [5.496, 5.036, 21.102], [7.906, 3.008, 19.594], [1.601, 6.848, 22.933], [1.926, 1.596, 24.744], [9.621, 1.603, 24.683], [8.499, 8.294, 20.217], [0.487, 5.098, 23.216], [0.239, 3.61, 18.969], [7.18, 8.602, 24.745], [1.926, 5.096, 24.746], [10.342, 1.638, 21.054], [5.558, 8.497, 21.072], [2.224, 3.388, 17.388], [1.304, 1.83, 18.441], [0.49, 8.597, 23.214], [4.322, 6.853, 22.738], [2.618, 2.229, 20.077], [7.708, 5.454, 17.678], [2.277, 6.278, 16.908], [6.468, 1.587, 19.168], [10.467, 6.605, 18.636], [6.741, 8.779, 19.346], [0.491, 1.597, 23.213], [7.181, 1.6, 24.744], [7.828, 0.165, 19.724], [1.528, 4.888, 12.053], [9.665, 10.221, 20.518], [4.129, 3.383, 20.569], [1.926, 8.599, 24.744], [9.639, 5.741, 15.623], [6.85, 6.851, 22.934], [1.603, 10.349, 22.928], [1.759, 5.034, 18.336], [3.173, 5.139, 19.79], [5.773, 6.79, 19.118], [9.619, 5.104, 24.69], [9.61, 3.532, 20.599], [9.621, 8.6, 24.685], [8.327, 6.849, 24.318], [4.321, 3.356, 22.739], [9.574, 6.852, 22.729], [7.179, 5.101, 24.747], [3.072, 3.347, 24.323], [8.327, 10.35, 24.314], [5.738, 1.6, 23.223], [9.577, 10.352, 22.729], [3.073, 10.347, 24.32], [0.358, 8.599, 21.114], [6.843, 4.911, 19.351], [0.081, 1.764, 16.698], [4.32, 6.862, 20.569], [3.073, 6.847, 24.323], [5.739, 8.602, 23.222], [4.381, 0.242, 16.921], [0.396, 5.122, 21.132], [7.494, 8.24, 17.549], [9.042, 6.986, 17.172], [2.644, 8.483, 12.816], [9.842, 9.898, 14.923], [1.15, 6.798, 14.766], [5.398, 3.425, 18.947], [1.711, 8.652, 17.852], [8.406, 5.353, 20.535], [5.928, 6.893, 14.454], [4.944, 7.318, 12.5], [3.873, 10.08, 13.917], [3.472, 10.33, 20.496], [8.496, 1.245, 16.717], [5.415, 1.728, 20.952], [10.307, 8.306, 16.204], [7.788, 6.194, 14.701], [1.537, 2.096, 14.732], [4.001, 8.928, 16.438], [3.585, 1.217, 15.412], [9.742, 3.767, 16.414], [0.328, 0.024, 18.988], [5.145, 6.879, 16.635], [6.109, 1.526, 14.87]]}, "structure_after_r2SCAN": {"cell_angstrom": [10.5, 10.5, 30.0], "elements": "O Si O O Si Si O O O O O Si O Si O Si O O Si O O O O Si Si O Si O Si O Si O O O Si Si O O Si O O O Si O Si O Si Si Si O O O Si Si O O O Si O O O O O O O Si O O O O O O O O O Hf Hf O O O O O O O O Hf O O O O O O O Hf O O O O O O Hf Hf O O O O Hf O Hf Hf O O O Hf Hf O O O O Hf O O O Hf O Hf O O O Hf Hf Hf O Hf O Hf O Hf Hf Hf Hf O O Hf O Ag Sr O Sr O O Sr Ag Sr Ag O O Ag Sr O O Ag O Sr Ag", "tags": "100000110010011000101101101111001010101110010001001100001110001000001010212211122222122112221212211112211111122111121221112122222222221111221111111111111111111111111", "positions_angstrom": [[8.392, 9.463, 9.671], [5.124, 1.172, 6.274], [5.323, 3.706, 8.612], [8.865, 1.651, 5.977], [7.66, 2.62, 6.496], [10.136, 1.412, 6.948], [7.546, 1.948, 12.413], [3.474, 0.545, 10.431], [8.237, 4.099, 6.244], [4.528, 6.225, 8.618], [-0.145, 8.749, 12.186], [8.641, 9.618, 8.104], [7.549, 8.554, 5.253], [2.369, 1.467, 11.211], [2.928, 2.726, 12.012], [0.167, 6.698, 8.638], [8.772, 8.165, 7.402], [3.753, 8.69, 9.08], [2.809, 9.942, 9.436], [9.89, 0.076, 7.826], [10.301, 4.244, 10.183], [5.074, 1.171, 12.787], [0.75, 8.021, 7.842], [9.605, 7.484, 11.514], [1.396, 9.342, 11.938], [2.434, 0.303, 8.138], [7.256, 8.862, 10.639], [8.013, 7.755, 11.551], [3.085, 4.299, 11.578], [3.203, 4.356, 9.94], [5.025, 7.752, 8.663], [9.002, 6.321, 5.434], [6.09, 1.784, 10.311], [10.246, 2.674, 7.976], [9.148, 2.044, 12.26], [6.013, 2.256, 8.809], [9.86, 1.152, 13.344], [3.163, 4.462, 7.215], [10.433, 2.686, 9.648], [4.214, 5.098, 12.295], [6.621, 10.018, 11.516], [3.552, 1.296, 5.894], [1.809, 5.321, 6.913], [1.616, 0.444, 12.235], [9.44, 5.14, 6.462], [1.423, 5.681, 8.466], [2.34, 0.419, 6.528], [10.517, 4.688, 11.742], [8.935, 7.883, 5.794], [7.305, 10.165, 7.38], [1.606, 9.271, 10.3], [9.801, 3.543, 12.628], [4.047, 4.688, 8.607], [1.264, 8.144, 6.293], [5.156, 1.198, 7.912], [0.493, 4.634, 6.192], [6.103, 7.999, 9.859], [6.28, 1.126, 11.792], [9.406, 1.861, 10.62], [9.471, 5.82, 7.94], [0.996, 1.225, 6.123], [10.416, 8.448, 5.39], [9.869, 6.093, 12.306], [2.024, 6.709, 6.046], [6.22, 2.295, 5.784], [6.49, 9.203, 6.332], [7.465, 2.416, 8.1], [5.609, 8.139, 7.187], [10.188, 7.192, 10.056], [2.268, 9.375, 6.006], [1.376, 2.062, 10.045], [5.518, 10.246, 5.597], [3.507, 5.711, 24.461], [2.19, 8.634, 19.59], [5.991, 10.96, 22.694], [7.466, 3.961, 24.081], [9.048, 7.432, 20.391], [4.543, 10.873, 18.655], [5.616, 1.931, 16.951], [0.741, 3.957, 22.695], [3.509, 9.209, 24.458], [5.988, 3.962, 22.698], [8.714, 3.969, 22.493], [3.509, 2.21, 24.458], [1.928, 1.14, 17.517], [4.876, 5.711, 22.988], [3.466, 10.962, 22.501], [4.661, 5.639, 20.866], [7.085, 3.613, 19.394], [0.741, 7.457, 22.697], [1.067, 2.205, 24.508], [8.761, 2.212, 24.447], [7.714, 8.86, 19.87], [-0.372, 5.708, 22.98], [-0.57, 4.172, 18.739], [6.321, 9.212, 24.509], [1.066, 5.705, 24.51], [9.516, 2.237, 20.815], [4.738, 9.089, 20.83], [1.382, 3.999, 17.097], [0.482, 2.415, 18.196], [-0.369, 9.206, 22.978], [3.463, 7.463, 22.503], [1.828, 2.792, 19.783], [6.821, 6.037, 17.436], [1.556, 6.872, 16.743], [5.672, 2.185, 18.995], [9.683, 7.096, 18.428], [5.92, 9.368, 19.099], [-0.369, 2.207, 22.977], [6.322, 2.21, 24.508], [7.015, 0.743, 19.526], [1.587, 4.884, 12.032], [8.859, 10.818, 20.284], [3.305, 3.98, 20.34], [1.067, 9.208, 24.509], [8.804, 6.339, 15.423], [5.99, 7.46, 22.699], [0.744, 10.958, 22.692], [0.937, 5.618, 18.123], [2.343, 5.726, 19.575], [4.93, 7.385, 18.884], [8.76, 5.713, 24.454], [8.793, 4.131, 20.364], [8.761, 9.209, 24.449], [7.467, 7.459, 24.082], [3.461, 3.966, 22.503], [8.714, 7.461, 22.493], [6.319, 5.71, 24.511], [2.212, 3.956, 24.087], [7.467, 10.959, 24.079], [4.878, 2.21, 22.987], [8.717, 10.961, 22.493], [2.214, 10.956, 24.084], [-0.478, 9.201, 20.884], [6.012, 5.501, 19.138], [-0.73, 2.331, 16.437], [3.49, 7.462, 20.342], [2.213, 7.456, 24.087], [4.879, 9.211, 22.986], [3.702, 0.831, 16.687], [-0.43, 5.714, 20.9], [6.64, 8.808, 17.293], [8.208, 7.531, 17.019], [2.31, 8.41, 12.832], [9.314, 10.362, 14.86], [0.413, 7.343, 14.69], [4.577, 4.018, 18.737], [0.973, 9.265, 17.632], [7.586, 5.961, 20.289], [5.186, 7.73, 14.194], [4.402, 7.383, 12.148], [4.352, 9.95, 14.046], [2.655, 10.934, 20.282], [7.702, 1.899, 16.51], [4.564, 2.327, 20.753], [9.544, 8.798, 16.155], [7.039, 6.944, 14.452], [1.107, 2.507, 14.772], [3.3, 9.5, 16.209], [3.288, 1.842, 15.091], [9.039, 4.324, 15.993], [-0.426, 0.613, 18.777], [4.383, 7.406, 16.416], [5.49, 2.418, 14.616]]}, "run_times": ["melt and quench of 2 cells with the learned potential PET-MAD, 64 runs (165 atoms): 2,866 to 7,043 s each on 4 vCPUs (AMD EPYC, Intel Xeon).", "r²SCAN relaxation, 124 runs (165 atoms): 115 to 1,288 s each on 16 vCPUs (AMD EPYC, Intel Xeon).", "HSE06 single point, 4 runs (165 atoms): 513 to 999 s each on 16 vCPUs (AMD EPYC, Intel Xeon)."]}